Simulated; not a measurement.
{"material": "ScIn₃ on 4H-SiC(000-1)", "family": "contacts to silicon carbide", "design": {"semiconductor": "4H-SiC", "face": "(000-1)", "contact": "ScIn3"}, "name": "ScIn₃ on 4H-SiC(000-1)", "semiconductor": "4H-SiC", "semiconductor_face": "(000-1)", "contact": "ScIn3", "contact_structure": "relaxed from COD 1539387", "contact_space_group": "Pm-3m", "spin": "none, so any magnetic order is left out", "terminating_element": null, "segregated_element": null, "method": "Periodic cells of alternating semiconductor and contact, each with two interfaces and its own orientation of the contact, which takes the strain. The learned potential PET-MAD chose each cell's endings and arrangement. Our DFT code then relaxed all but the semiconductor's middle in r²SCAN (PAW, 480 eV). A barrier joins r²SCAN's Fermi level to the bulk's HSE06 band edges through the electrostatic potential in that middle, with spin–orbit coupling in the valence edge. It is the named face's, and the interface energy is the mean of that face's and the opposite one's. The interface energy is against the bulk semiconductor and the strained contact, whose strain energy is the learned potential's, at the chemical potentials given, which are in the middle of any range that is left free, and against the pure element for any added atoms. That with no reservoir has each cell at the potentials that favour it least, of those that the two crystals allow. A relaxation has settled once its forces are under 0.12 eV/Å and the next step promises under 0.03 eV, or once they are under 0.35 eV/Å and two steps have gained under 0.03 eV.", "check_against_measurements": {"summary": "This method failed its comparison with measurements on such contacts. Against 8 published barriers of cleanly laid or reacted contacts on bare 6H-SiC, it was 0.39 eV off (root mean square), and 0.18 eV too high on average. Seven more, on oxygen-covered 3C-SiC, were 0.71 eV too low. Over all 15, the difference between two contacts was 0.51 eV off, which is worse than the 0.41 eV of predicting none, and had the right sign in only 12 of 23 pairs that differ by 0.2 eV or more. Most compounds, and interface energies, are unchecked. The calculated gaps are 0.11 to 0.14 eV under the measured ones in Hara's thesis (Kyoto University). So these values are this method's, and aren't known to be a real contact's.", "properties": {}}, "notes": ["with one cell, the barrier is that of the arrangement found, and another search could give a different one", "on this polar face the barrier is rough, as the potential's slope in the semiconductor's middle is followed in a straight line to the face", "every interface is clean and at 0 K; the search lets the outer 3 to 4 Å of each crystal mix, which for a reactive metal can take up most or all of the contact, as that may be only 11 Å thick", "the search is short and can miss the lowest arrangement, and the barriers have no image lowering or band bending", "the k-mesh is shifted to leave out the zone's centre, so states at a band's very edge aren't sampled; a negative barrier means that the Fermi level lies in the band, and its size is rough", "VASP supplied the band edges' small steps from the k-mesh to the true extrema, and the spin–orbit shift", "the search could add or remove outer atoms, so the element that meets the contact needn't be the one that usually ends this face"], "electron_barrier_eV": 1.18, "hole_barrier_eV": 1.96, "hse06_band_gap_eV": 3.14, "interface_energy_J_per_m2": 1.15, "interface_energy_with_no_reservoir_J_per_m2": 1.95, "values_are": "means over the cells", "cells_without_a_result": 0, "barrier_standard_error_eV": 0.27, "barrier_standard_error_is": "from the 0.27 eV by which such a contact's cells usually scatter", "chemical_potentials_against_the_elements_eV": {"Si": -0.36, "C": -0.36, "Sc": -0.81, "In": -0.27}, "cells": [{"contact_face": "(111)", "contact_strains_percent": [-3.1, -3.1], "area_angstrom2": 32.8, "formula": "C36In15Sc9Si36", "electron_barrier_eV": 1.18, "hole_barrier_eV": 1.96, "interface_energy_J_per_m2": 1.15, "rough_electron_barrier_at_the_opposite_face_eV": 1.01, "k_mesh": [6, 6, 1], "largest_force_eV_per_angstrom": 0.097, "relaxation_settled": true, "thickest_mixed_layer_angstrom": 0.0, "contact_atoms": 24, "contact_atoms_over_3.6_angstrom_from_the_semiconductors": 16, "structure_from_the_learned_potential": {"lattice_angstrom": [[6.152, 0.0, 0.0], [3.076, 5.327, 0.0], [-0.008, -1.782, 38.324]], "species": ["In", "Sc", "In", "In", "In", "In", "Sc", "Sc", "Si", "Si", "Si", "Si", "C", "C", "C", "C", "Si", "Si", "Si", "Si", "C", "C", "C", "C", "Si", "Si", "Si", "Si", "C", "C", "C", "C", "Si", "Si", "Si", "Si", "C", "C", "C", "C", "Si", "Si", "Si", "Si", "C", "C", "C", "C", "Si", "Si", "Si", "Si", "C", "C", "C", "C", "Si", "Si", "Si", "Si", "C", "C", "C", "C", "Si", "Si", "Si", "Si", "C", "C", "C", "C", "Si", "Si", "Si", "Si", "C", "C", "C", "C", "Sc", "Sc", "Sc", "In", "In", "In", "In", "Sc", "In", "Sc", "In", "In", "In", "Sc", "In", "In"], "cartesian_positions_angstrom": [[3.078, 1.777, -15.48], [4.606, 4.448, -15.565], [7.648, 4.434, -15.317], [6.136, 1.817, -15.314], [3.082, 3.579, -12.831], [1.519, 0.872, -12.829], [4.607, 0.894, -12.661], [6.161, 3.549, -12.538], [4.585, 2.676, -10.404], [3.054, 0.025, -10.404], [3.093, 5.321, -10.381], [1.558, 2.656, -10.353], [6.149, 3.557, -9.823], [4.614, 0.892, -9.817], [3.077, 3.557, -9.726], [1.538, 0.891, -9.726], [6.15, 3.556, -7.882], [4.613, 0.892, -7.881], [3.078, 3.555, -7.844], [1.539, 0.89, -7.844], [7.683, 4.446, -7.265], [6.146, 1.783, -7.264], [3.081, 1.776, -7.253], [4.62, 4.439, -7.249], [3.079, 1.776, -5.35], [4.617, 4.44, -5.347], [6.149, 1.779, -5.353], [7.687, 4.443, -5.354], [4.614, 0.888, -4.724], [6.153, 3.552, -4.724], [1.538, 0.89, -4.727], [3.075, 3.553, -4.727], [4.614, 0.888, -2.832], [6.152, 3.552, -2.832], [1.538, 0.888, -2.832], [3.076, 3.552, -2.832], [0.0, 0.0, -2.209], [7.69, 2.664, -2.209], [6.152, 5.327, -2.209], [4.614, 2.664, -2.209], [0.0, 0.0, -0.315], [7.69, 2.664, -0.315], [6.152, 5.327, -0.315], [4.614, 2.664, -0.315], [4.614, 0.888, 0.315], [6.152, 3.552, 0.315], [1.538, 0.888, 0.315], [3.076, 3.552, 0.315], [4.614, 0.888, 2.203], [6.152, 3.552, 2.203], [1.538, 0.888, 2.203], [3.076, 3.552, 2.203], [3.076, 1.776, 2.826], [4.614, 4.44, 2.826], [6.152, 1.776, 2.826], [7.69, 4.44, 2.826], [3.075, 1.776, 4.721], [4.612, 4.439, 4.72], [6.152, 1.775, 4.714], [7.69, 4.438, 4.72], [4.617, 0.89, 5.35], [6.151, 3.546, 5.35], [1.534, 0.889, 5.353], [3.075, 3.551, 5.363], [6.151, 3.544, 7.23], [4.618, 0.888, 7.23], [1.534, 0.887, 7.234], [3.074, 3.55, 7.248], [6.155, 5.323, 7.81], [3.074, 5.323, 7.878], [1.538, 2.663, 7.878], [4.61, 2.663, 7.88], [3.077, -0.002, 9.682], [7.662, 2.649, 9.778], [4.632, 2.651, 9.779], [6.149, 0.029, 9.779], [1.572, 0.866, 10.389], [6.148, 3.585, 10.411], [4.582, 0.872, 10.412], [3.067, 3.555, 10.492], [4.618, 4.472, 12.075], [3.045, 1.758, 12.08], [7.66, 4.456, 12.1], [6.095, 1.803, 12.658], [3.067, -0.004, 14.618], [3.106, 5.222, 14.886], [1.636, 2.671, 14.895], [4.638, 2.64, 15.121], [4.656, 4.442, 17.573], [7.719, 4.418, 17.574], [3.092, 1.733, 17.584], [6.188, 1.75, 17.578], [4.647, 0.858, 20.233], [1.562, 0.867, 20.216], [6.184, 3.526, 20.232], [3.084, 3.54, 20.228]]}, "structure_relaxed_in_r2scan": {"lattice_angstrom": [[6.152, 0.0, 0.0], [3.076, 5.327, 0.0], [-0.021, -1.783, 38.418]], "species": ["In", "Sc", "In", "In", "In", "In", "Sc", "Sc", "Si", "Si", "Si", "Si", "C", "C", "C", "C", "Si", "Si", "Si", "Si", "C", "C", "C", "C", "Si", "Si", "Si", "Si", "C", "C", "C", "C", "Si", "Si", "Si", "Si", "C", "C", "C", "C", "Si", "Si", "Si", "Si", "C", "C", "C", "C", "Si", "Si", "Si", "Si", "C", "C", "C", "C", "Si", "Si", "Si", "Si", "C", "C", "C", "C", "Si", "Si", "Si", "Si", "C", "C", "C", "C", "Si", "Si", "Si", "Si", "C", "C", "C", "C", "Sc", "Sc", "Sc", "In", "In", "In", "In", "Sc", "In", "Sc", "In", "In", "In", "Sc", "In", "In"], "cartesian_positions_angstrom": [[3.067, 1.781, -15.5], [4.578, 4.461, -15.594], [7.626, 4.442, -15.322], [6.116, 1.831, -15.321], [3.08, 3.572, -12.919], [1.522, 0.869, -12.923], [4.623, 0.88, -12.633], [6.178, 3.54, -12.501], [4.589, 2.67, -10.395], [3.059, 0.02, -10.397], [3.094, 5.318, -10.401], [1.556, 2.655, -10.383], [6.146, 3.557, -9.803], [4.614, 0.889, -9.797], [3.075, 3.553, -9.724], [1.537, 0.89, -9.724], [6.15, 3.554, -7.885], [4.614, 0.889, -7.878], [3.079, 3.551, -7.854], [1.541, 0.887, -7.854], [7.686, 4.442, -7.258], [6.149, 1.78, -7.258], [3.082, 1.774, -7.242], [4.619, 4.438, -7.242], [3.079, 1.775, -5.349], [4.617, 4.438, -5.35], [6.15, 1.778, -5.354], [7.687, 4.441, -5.354], [4.616, 0.887, -4.723], [6.153, 3.551, -4.722], [1.537, 0.889, -4.725], [3.075, 3.553, -4.725], [4.614, 0.888, -2.832], [6.152, 3.552, -2.832], [1.538, 0.888, -2.832], [3.076, 3.552, -2.832], [0.0, 0.0, -2.209], [7.69, 2.664, -2.209], [6.152, 5.327, -2.209], [4.614, 2.664, -2.209], [0.0, 0.0, -0.315], [7.69, 2.664, -0.315], [6.152, 5.327, -0.315], [4.614, 2.664, -0.315], [4.614, 0.888, 0.315], [6.152, 3.552, 0.315], [1.538, 0.888, 0.315], [3.076, 3.552, 0.315], [4.614, 0.888, 2.203], [6.152, 3.552, 2.203], [1.538, 0.888, 2.203], [3.076, 3.552, 2.203], [3.076, 1.776, 2.826], [4.614, 4.44, 2.826], [6.152, 1.776, 2.826], [7.69, 4.44, 2.826], [3.078, 1.775, 4.721], [4.616, 4.438, 4.721], [6.155, 1.774, 4.714], [7.692, 4.438, 4.721], [4.621, 0.889, 5.347], [6.154, 3.544, 5.348], [1.538, 0.888, 5.35], [3.078, 3.55, 5.358], [6.157, 3.545, 7.232], [4.622, 0.886, 7.232], [1.543, 0.885, 7.238], [3.08, 3.549, 7.248], [6.163, 5.321, 7.813], [3.08, 5.323, 7.871], [1.544, 2.662, 7.873], [4.616, 2.662, 7.875], [3.084, -0.004, 9.692], [7.665, 2.646, 9.773], [4.637, 2.65, 9.776], [6.155, 0.03, 9.77], [1.583, 0.862, 10.359], [6.152, 3.58, 10.395], [4.592, 0.873, 10.393], [3.075, 3.555, 10.475], [4.606, 4.489, 12.077], [3.026, 1.756, 12.08], [7.654, 4.456, 12.107], [6.079, 1.819, 12.678], [3.068, 0.002, 14.696], [3.116, 5.249, 14.916], [1.62, 2.667, 14.918], [4.625, 2.651, 15.106], [4.625, 4.442, 17.636], [7.686, 4.429, 17.638], [3.068, 1.749, 17.638], [6.154, 1.76, 17.634], [4.599, 0.886, 20.278], [1.512, 0.888, 20.354], [6.136, 3.543, 20.283], [3.051, 3.551, 20.288]]}}], "notes_on_the_results": {"notes": ["the search could add or remove atoms at the chemical potentials given, as if from a reservoir, and the interface energy includes what that gained; had the two crystals been their only source, with pure elements left over, the same cells would give 1.95 J/m², or less if those elements reacted in turn"]}, "run_times": ["structure search with the learned potential PET-MAD (96 atoms): 556 s on 16 vCPUs (AMD EPYC).", "r²SCAN relaxation in our DFT code (96 atoms): 122 s on 16 vCPUs (AMD EPYC).", "r²SCAN single point in our DFT code (96 atoms): 377 s on 16 vCPUs (Intel Xeon)."]}